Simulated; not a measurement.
{"formula": "SnO2", "space_group": "P4_2/mnm", "property": "point defect", "of": {"defect": "interstitial Na"}, "method": {"name": "HSE06 supercell at one k-point, with the atoms relaxed from where r²SCAN left them after a search in PBEsol, and corrected for its size, with r²SCAN's changes of energy in a larger supercell of 144 atoms", "program": "VASP 6.6.1, with our DFT code for the band gap and the permittivities, and pydefect 0.10.1 for the correction", "known_error": "This sort of defect wasn't checked systematically, but donors' levels deeper than 0.1 eV were 0.3 eV from measured ones on average, and anion vacancies' 0.5 eV; those tests had no larger supercell and no relaxation in the hybrid. This method failed a later check on impurities of many sorts, though it would have passed without the cases in Ge. It missed 11 of 52 measured levels, and we allowed at most a fifth. With each missed one put at a band edge, it was off by 17% of the gap on average, and a guess of mid-gap by 24%. That leaves out 54 more, which it hadn't settled or hadn't been run for. Of the 33 in hosts other than Ge it missed 2, and was off by 9%, against that guess's 24%."}, "notes": ["Charges from +1 to −1 were calculated, in a supercell of 72 atoms whose images lie 9.5 Å apart. There, at one mean-value k-point, away from Γ, VASP relaxed eight defect structures with PBEsol, and then, with r²SCAN, the best at each charge that the defect held. A relaxation stops, often at its first step in the second functional, once it is predicted to gain under 4 meV more in the first or 8 meV in the second, and that gain is counted. One that runs out of steps may have up to 50 meV left. The size correction (after Kumagai and Oba) uses a static permittivity of 9.6 to 11.9 by axis.", "Only its likeliest places were calculated, so a lower one may have been missed. Only the nearest neighbours are listed, so longer bonds may be left out.", "The remaining notes are on the crystal's structure and ground state.", "The gap of an oxide of Zn, Cd, In or tetravalent Sn in r²SCAN is often half the real one."], "caution": "Some of these results are doubtful; see the notes after them.", "values": {"host_band_gap_eV": 2.84, "stable_charges": [1, 0], "transition_levels": [{"charges": "+1/0", "above_valence_band_eV": 2.81, "below_conduction_band_eV": 0.03, "kind": "shallow donor"}]}, "structure": {"cell": {"a": 4.76, "c": 3.201}, "sites": [["Sn", "2a", 0, 0, 0], ["O", "4f", 0.3059, 0.3059, 0]], "relaxed_in": "r²SCAN", "starting_structure": "a measured one from the Crystallography Open Database"}, "ground_state": {"method": "r²SCAN", "program": "our DFT code", "energy_above_hull_meV_per_atom": 0, "magnetic_order": "none"}, "notes_on_the_results": {"notes": ["VASP then relaxed the perfect cell and two of the defect's structures in HSE06, on the same lattice. The perfect cell's atoms hardly moved. The valence-band top is the perfect cell's highest level, moved by r²SCAN's step from its k-point to the true top, and the gap of 2.8 eV is HSE06's by our DFT code. These values leave out spin–orbit coupling, which hardly changes the ground state's gap.", "With r²SCAN, VASP also relaxed the states that are stable or nearly so in a larger supercell, of 144 atoms whose images lie 13.5 Å apart, and corrected them likewise. That changed their energies by +0.03 eV at +1. HSE06 wasn't run in that cell, and its energies at those charges are given the same changes.", "As the Fermi level rises through the gap, the defect's charge goes from +1 to 0. (+1/0) is shallow: no deeper state of its electron was found, and a hydrogen-like model with a calculated band mass of 0.22 free-electron masses binds it by roughly 0.025 eV. No negative state was found to be stable in the gap.", "Counting from the valence-band top, the study from r²SCAN's energies, in the same gap, has (+1/0) shallow, about 0.025 eV from the conduction-band bottom by a hydrogen-like model.", "At a charge of +1, it has 6 O at 2.02 to 2.26 Å.", "In HSE06 some of the charge is in a band at a charge of 0, so that state is left out.", "The defect's own relaxation in HSE06 gained 0.01 eV at +1.", "These further numbers aren't settled. A state at a charge of 0 isn't counted, since some of the charge is in a band. If it is counted, then by HSE06's own states, at +1 and 0, (+1/0) lies 0.62 eV inside the conduction band. The energy of so spread an electron depends on the cell. At its one k-point, the perfect crystal's lowest empty level lies 1.02 eV above the conduction-band bottom, and the electron gains up to 0.15 eV by exchange with itself.", "A shallow level's depth isn't the hybrid's own, since the model takes its mass and permittivity from the study in r²SCAN. HSE06 often makes so wide a gap too narrow, by a few tenths of an eV or, in the widest, by over 2 eV, so levels may lie further from one edge or both than is given, and one just inside the true gap may be missed.", "The functionals r²SCAN and HSE06 agree that this defect can turn positive (a donor level), and that it is stable at a charge of +1 and 0. A level counts here however deep it is, and needn't dope the crystal. The one level that can be compared is (+1/0): r²SCAN and HSE06 make it shallow by the same hydrogen-like model, and differ by under 1% of the gap. These results aren't independent: the hybrid starts from r²SCAN's structures and spins and tries no other charge, and r²SCAN takes HSE06's band edges. The defect wasn't calculated in DD-RSH-CAM.", "Across a series of dopants between the atoms in this crystal, r²SCAN and HSE06 agree on the trend of the levels that both give as values. Among 9 dopants, 13 pairs of those levels have the same charges and lie at least 5% of the gap apart in some functional, and both put 13 of these pairs in the same order. That leaves out any level that one of them doesn't settle, on which they may agree less. On whether a dopant can turn positive, negative, both or neither anywhere in the gap, they agree for 8 of the 8 whose stable charges both give. DD-RSH-CAM has too few of those levels to be compared."]}, "run_times": {"this_property": ["Our DFT code, r²SCAN single point (6 atoms, 175 k-points): 2 s on 4 vCPUs (AMD EPYC).", "Our DFT code, HSE06 single point (6 atoms, 175 k-points): 9 s on 16 vCPUs (AMD EPYC).", "Our DFT code, r²SCAN single point with band energies (6 atoms, 250 k-points, bands at 4 k-points): 5 s on 4 vCPUs (AMD EPYC).", "Our DFT code, r²SCAN DFPT Γ-point phonons, permittivity and Born charges with their ground state (6 atoms, 192 k-points, further k-points of its own for the field's response): 4 s on one H100 GPU.", "pydefect, finite-size charge corrections, 10 runs: 2 s each on 4 vCPUs, summing to 20 s.", "Its runs, timed or not, include those on the perfect crystal, and the semilocal search for the defect's structures."]}}